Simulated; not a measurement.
{"formula": "NbSi2", "space_group": "P6_222", "property": "relaxed structure and ground state", "method": {"name": "PBE+D3", "program": "dft", "in_general": "The crystal is relaxed with density functional theory in a plane-wave PAW code, using PBE+D3, with spin. That is PBE, a GGA functional, with the D3(BJ) correction for dispersion forces. DFT starts from a learned potential's guess (PET-MAD or PET-OMat) where that lies near the starting structure, and from the starting structure too where the guess goes far. A few collinear magnetic orders are tried wherever a moment survives, and the relaxation keeps the starting symmetry unless such an order lowers it. All this is at 0 K, for perfectly ordered crystals, without zero-point energy, spin–orbit coupling or a Hubbard U."}, "structure": {"cell": {"a": 4.75, "c": 6.548}, "sites": [["Nb", "3c", 0.5, 0, 0], ["Si", "6i", 0.1593, 0.3186, 0]], "relaxed_in": "PBE+D3", "starting_structure": "a measured one from the Crystallography Open Database", "before_relaxation": {"space_group": "P6_222", "cell": {"a": 4.797, "c": 6.592}, "sites": [["Nb", "3c", 0.5, 0, 0], ["Si", "6i", 0.1593, 0.3186, 0]]}}, "values": {"volume_Å3_per_atom": 14.21, "density_g_per_cm3": 5.81, "formation_energy_eV_per_atom": -0.676, "band_gap_eV": 0.0, "magnetic_order": "none"}, "measured": ["Measured at an unlisted temperature: a = 4.797 Å and c = 6.592 Å (Materials Research Society Symposia Proceedings 646 N4.3.1, 2001; COD 1532204). The relaxed volume is 2.6% smaller. In the measured cell, the relaxed fractional coordinates put every atom within 0.01 Å of its measured place."], "notes_on_the_results": {"notes": ["Relaxed NbSi₂: space group P6_222, 9 atoms in the primitive cell, 14.21 Å³ per atom, 5.81 g/cm³", "Neighbours: Nb has 10 Si (4 at 2.59, 4 at 2.71 and 2 at 2.80 Å) and 4 Nb at 3.23 Å. Si has 5 Si (2 at 2.55, 1 at 2.62 and 2 at 2.80 Å) and 5 Nb (2 at 2.59, 2 at 2.71 and 1 at 2.80 Å).", "Formation energy: −0.676 eV per atom, from bcc Nb (space group Im-3m) and Si (space group Fd-3m).", "Magnetism: no moments. No lower state came from starting with parallel spins.", "Band gap (PBE+D3): none, so it is a metal. The density of states at the Fermi level, averaged over about 0.1 eV, is 0.38 per eV per atom."]}, "run_times": {"this_calculation": ["PBE+D3 single point, 5 runs (9 atoms): from 4 s (100 k-points, spin-polarised) to 11 s (968 k-points) on 4 vCPUs, summing to 34 s.", "PBE+D3 relaxation (9 atoms, 384 k-points, 6 steps): 9 s on 4 vCPUs (AMD EPYC).", "PBE+D3 relaxation (9 atoms, 968 k-points, 3 steps): 8 s on 16 vCPUs (Intel Xeon).", "PBE+D3 single point with band energies (9 atoms, 486 k-points, bands at 152 k-points): 13 s on 4 vCPUs (Intel Xeon).", "s-dftd3, D3 dispersion energies at several volumes (9 atoms): 1 s on 4 vCPUs (AMD EPYC).", "Together these used 5.9 vCPU-minutes."]}}